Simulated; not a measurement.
{"formula": "TiV2Pt", "space_group": "Ama2", "property": "Bader charges", "method": {"name": "r²SCAN, with Bader's analysis of the density", "program": "our DFT code", "known_error": "In our tests on over 100 crystals, our DFT code's and VASP's mean charges of an element differed by 0.01 e in the median, and by about 0.3 e at most, in perchlorates, where our DFT code's match a calculation with all the electrons."}, "notes": ["Sites are numbered by element in the order of the structure's list, and are given only where an element's atoms differ by 0.05 e or more.", "A Bader charge is not an oxidation state: in a salt it's usually smaller, and in an alloy it also counts how the atoms share the space.", "Our own script averages the atoms' charges, and gives any maximum of the density on a bond between two like atoms of a non-metal or metalloid to those atoms.", "Electrons between the atoms, as in an electride, count as an atom's unless the density has a maximum there.", "The values leave out spin–orbit coupling."], "caution": "The crystal's structure or ground state is in some doubt; see the notes after the results.", "values": {"mean_charges_e": {"Ti": 1.19, "V": 0.64, "Pt": -2.46}, "charges_of_unlike_sites_e": {"V1": 0.68, "V2": 0.59}, "mean_basin_volumes_Å3": {"Ti": 10.1, "V": 11.7, "Pt": 24.0}}, "structure": {"cell": {"a": 4.842, "b": 6.9, "c": 6.892}, "sites": [["Ti", "4b", 0.25, 0.127, 0], ["V", "4a", 0, 0, 0.3777], ["V", "4b", 0.25, 0.3764, 0.2485], ["Pt", "4b", 0.25, 0.2508, 0.6252]], "relaxed_in": "r²SCAN", "starting_structure": "a calculated one from the Open Quantum Materials Database"}, "ground_state": {"method": "r²SCAN", "program": "our DFT code", "energy_above_hull_meV_per_atom": 7, "magnetic_order": "antiferromagnetic", "kind_of_order_is_decided_in_this_method": false}, "notes_on_the_results": {"notes": ["The remaining notes are on the crystal's structure and ground state.", "The magnetic order is undecided, since the lowest states are too close to rank with confidence. DFT often gives a metal weak moments that the real one lacks, so this one's may not be real."]}, "run_times": {"this_property": ["Our DFT code, r²SCAN single point with Bader charges (16 atoms, 350 k-points, spin-polarised): 1.8 min on 16 vCPUs (AMD EPYC)."]}}